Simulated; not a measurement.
{"subject": "Segregation of Mg in place of Si to the (112)[1-10] symmetric tilt boundary of MoSi2 (C11b)", "series": ["Guests in place of Si at the (112)[1-10] symmetric tilt boundary of MoSi2 (C11b), in which the guest changes", "Mg in place of Si at the grain boundaries of MoSi2 (C11b), in which the boundary changes"], "method": "Plane-wave PAW r²SCAN, at a cutoff of 450 eV, with no spin–orbit coupling, zero-point energy or entropy. The periodic cell has 168 sites and one guest for every 0.82 nm² of the boundary, 9.1 Å from its images. Its size is fixed, and its second boundary, whose atoms are held, is 14.1 Å away. The learned potential PET-MAD proposed forms at the boundary from 36 starts. r²SCAN relaxed 4 of those forms, mostly the likeliest to be lowest. The perfect crystal, in a cell of 81 sites, was searched likewise. Throughout, the perfect crystal included, the guest replaces one Si atom. It may prefer another sort of site, which isn't compared here. A guest beside a vacancy wasn't tried, and a large one may lie lower there. Relaxations ran to 0.015 eV/Å, looser than the program's default, on 5 k-points with a Gaussian smearing of 0.25 eV. Each energy is a single point on 24 k-points, at a smearing of 0.15 eV, with a search for lower electronic states, extrapolated to no smearing. In those the program solves a few k-points and interpolates to the rest, which isn't its default, and the search's trials take a coarser mesh. The other cells' meshes are about as dense. The other methods are such single points on r²SCAN's lowest structures, scaled to their own volume of MoSi2: PBEsol (300 eV, lengths × 0.9978) and RPBE (300 eV, lengths × 1.0101). Neighbours are an element's atoms up to 1.25 times as far as its nearest. A segregation energy is a form's energy less that of the guest's lowest form in the perfect crystal, so a negative one means that the boundary binds it. Whether the guest would dissolve or precipitate isn't tested.", "known_errors": "In our tests on 6 cases in conducting compounds, twice the area moved the lowest segregation energy by 0.03 eV on average (3% of the mean size, and at most 0.05 eV), and the change in the work of separation by 0.02 eV on average (2% of the mean size, and at most 0.03 eV). Harder searches on other potentials found a form over 0.05 eV lower, in the bulk or at the boundary, in 1 of 20 random cases, and on the faces in 1 of 20. The wider cells were of NiAl, RuAl and TiN, the searches were in those, ZrN and TaN, and neither had a silicide or an antisite. In MoSi2 and WSi2 a defect's energy can converge slowly with the cell's size. So a weak binding's sign may differ at a lower coverage. For Si sites at this twin the two cells' errors mostly cancel, so the perfect crystal's usual cell is kept. ", "lab_check": "Too few measurements could be compared to pass or fail our segregation energies in conducting compounds. Against the only one, a loosely measured free energy in NiAl, r²SCAN bound the guest too strongly, by 438% of the measured size.", "clean_boundary": {"method": "r²SCAN", "crystal": "C11b", "disorientation_deg": 60.05, "energy_J_m2": 1.623, "excess_volume_A": 0.39, "work_of_separation_J_m2": 3.45, "roomiest_hole_radius_A": 2.3, "roomiest_hole_radius_in_the_bulk_A": 1.73, "repeat_in_coincidence_cells": 1, "found_by": "A search of 1,605 trials on interatomic potentials, ranked by the learned PET-MAD, varied the grains' slide, the boundary's number of atoms and its repeat, at the crystal's composition. r²SCAN relaxed the lowest candidates, and this is the lowest of those that ended soundly, or the simplest that ties with it."}, "in_the_perfect_crystal": [{"form": "in place of Si", "r²SCAN": {"site_without_the_guest": {"neighbours": "9 Si at a mean 2.88 Å and 5 Mo at a mean 2.60 Å", "Voronoi_volume_A3": 13.4}, "guest_to_neighbours_A": {"Si": [2.59, 2.62, 2.62, 2.62, 2.62, 3.16, 3.16, 3.16, 3.16], "Mo": [2.67, 2.7, 2.7, 2.7, 2.7]}, "guest_Voronoi_volume_A3": 13.9, "largest_move_of_the_host_A": 0.08, "guest_Bader_charge_e": 1.58}}], "at_the_boundary": [{"form": "in place of Si, on the plane", "such_places_per_nm2": 9.78, "r²SCAN": {"site_without_the_guest": {"neighbours": "4 Si at a mean 2.48 Å and 4 Mo at a mean 2.62 Å", "Voronoi_volume_A3": 13.9}, "guest_off_that_site_A": 1.42, "guest_to_neighbours_A": {"Si": [2.51, 2.66, 2.66, 2.66, 2.66], "Mo": [2.72, 2.72, 3.11, 3.11]}, "guest_Voronoi_volume_A3": 17.0, "largest_move_of_the_host_A": 2.01, "guest_Bader_charge_e": 1.59}}, {"form": "in place of Si, 2.8 Å from the plane", "such_places_per_nm2": 9.78, "r²SCAN": {"site_without_the_guest": {"neighbours": "9 Si at a mean 2.86 Å and 5 Mo at a mean 2.64 Å", "Voronoi_volume_A3": 13.7}, "guest_to_neighbours_A": {"Si": [2.6, 2.65, 2.65, 2.69, 2.7, 2.88, 2.88, 3.23, 3.23], "Mo": [2.69, 2.7, 2.7, 2.77, 2.82]}, "guest_Voronoi_volume_A3": 14.2, "largest_move_of_the_host_A": 0.11, "guest_Bader_charge_e": 1.59, "segregation_energy_eV": -0.32}}, {"form": "in place of Si, 1.3 Å from the plane (the roomiest site)", "such_places_per_nm2": 9.78, "r²SCAN": {"site_without_the_guest": {"neighbours": "5 Si at a mean 2.65 Å and 5 Mo at a mean 2.66 Å", "Voronoi_volume_A3": 14.5}, "guest_to_neighbours_A": {"Si": [2.61, 2.65, 2.65, 2.68, 2.72], "Mo": [2.7, 2.72, 2.76, 2.76, 2.88]}, "guest_Voronoi_volume_A3": 15.6, "largest_move_of_the_host_A": 0.12, "guest_Bader_charge_e": 1.57, "segregation_energy_eV": -0.27}}, {"form": "in place of Si, 3.6 Å from the plane (the tightest site)", "such_places_per_nm2": 9.78, "r²SCAN": {"site_without_the_guest": {"neighbours": "5 Si at a mean 2.57 Å and 5 Mo at a mean 2.60 Å", "Voronoi_volume_A3": 13.0}, "guest_to_neighbours_A": {"Si": [2.46, 2.54, 2.56, 2.65, 2.65, 3.04, 3.04], "Mo": [2.59, 2.69, 2.69, 2.69, 2.75]}, "guest_Voronoi_volume_A3": 13.5, "largest_move_of_the_host_A": 0.1, "guest_Bader_charge_e": 1.58, "segregation_energy_eV": 0.03}}], "cohesion": {"method": "The cell is parted at the weakest cut that was found for the clean boundary (others may be as weak) by 13 Å of vacuum, with a dipole correction, and relaxed. The change in the work of separation is the guest's energy on the faces less that in its lowest form at the boundary (Rice and Wang's measure), so a positive one strengthens it and a negative one embrittles it. This is ideal brittle parting, with no plasticity, and it matters only as far as the guest gathers there. r²SCAN relaxed 4 of the potential's forms on the faces.", "lab_check": "Too few measurements could be compared to pass or fail our changes to cohesion in conducting compounds. r²SCAN had the right sign for 0 of 2 guests that mechanical tests find to strengthen NiAl's boundaries, or for 2 of 2 with the guest left where the cut finds it. No other compound was checked.", "with_the_guest_in_its_lowest_form_on_or_just_under_either_face": {"form": "0.8 Å beyond the outermost plane of a face that ends in Si, with one Si site left empty on the other face", "r²SCAN": {"site_without_the_guest": {"neighbours": "1 Si at a mean 2.34 Å and 3 Mo at a mean 2.57 Å"}, "guest_to_neighbours_A": {"Mo": [2.72, 2.86], "Si": [2.78, 2.93, 2.93, 3.34, 3.34]}, "largest_move_of_the_host_A": 0.22, "guest_Bader_charge_e": 1.41, "change_in_work_function_eV": -0.68, "segregation_energy_eV": -1.21}, "change_in_work_of_separation_eV_per_guest": {"r²SCAN": -0.71, "PBEsol": -0.81, "RPBE": -0.62}, "at_this_coverage": {"r²SCAN": {"J_m2": -0.14, "percent_of_the_clean_work": -4.0}}, "agreement": "The methods agree on the sign. In r²SCAN, PBEsol and RPBE it lowers the work of separation of the boundary. They span 0.19 eV, or 23% of the largest."}, "with_the_guest_left_where_that_cut_finds_it": "the same form"}, "structure": {"about": "The lowest form at the boundary, relaxed in r²SCAN, in Å, from the guest outwards. The boundary is normal to z.", "cell": [[9.056, 0.0, 0.0], [4.528, 9.035, 0.0], [0.0, 0.0, 28.2]], "atoms": "Mg 0.00 0.00 0.00; Si 0.00 -2.51 0.00; Si -2.23 0.36 1.40; Si 2.23 0.37 -1.40; Si -2.23 0.37 -1.40; Si 2.23 0.36 1.40; Mo 0.00 1.52 2.26; Mo 0.00 1.52 -2.26; Mo 2.40 -1.97 0.00; Mo -2.40 -1.97 0.00; Mo -2.24 2.61 0.00; Mo 2.24 2.62 0.00; Si 0.00 -0.78 3.36; Si 0.00 -0.78 -3.36; Si 0.00 3.65 1.14; Si 0.00 3.65 -1.14; Mo 0.00 -3.14 -2.25; Mo 0.00 -3.14 2.25; Si 2.25 -1.92 -2.73; Si -2.25 -1.92 2.73; Si -2.25 -1.92 -2.73; Si 2.25 -1.92 2.74; Si -2.27 2.58 2.75; Si 2.27 2.59 -2.75; Si 2.27 2.58 2.75; Si -2.27 2.59 -2.75; Mo -2.27 0.32 4.11; Mo 2.27 0.32 -4.11; Mo -2.27 0.32 -4.11; Mo 2.27 0.32 4.11; Si -4.53 -0.87 1.15; Si -4.53 -0.87 -1.15; Si -2.31 -4.15 1.37; Si 2.31 -4.15 -1.37; Si -2.31 -4.15 -1.37; Si 2.31 -4.15 1.37; Si 0.00 1.43 4.76; Si 0.00 1.43 -4.76; Si 0.00 3.70 3.57; Si 0.00 3.70 -3.57; Mo 4.53 1.44 -2.22; Mo 4.53 1.44 2.22; Si 0.00 -3.06 -4.80; Si 0.00 -3.06 4.80; Si -4.53 -0.83 3.57; Si -4.53 -0.83 -3.57; Si 4.53 3.62 -1.14; Si 4.53 3.62 1.14; Mo -4.53 -3.08 2.22; Mo -4.53 -3.08 -2.22; Mo 0.00 -0.80 6.08; Mo 0.00 -0.80 -6.08; Si -2.26 -1.91 5.40; Si 2.26 -1.91 -5.40; Si -2.26 -1.91 -5.40; Si 2.26 -1.91 5.40; Mo 2.26 -4.19 -4.11; Mo -2.26 -4.19 4.11; Mo -2.26 -4.19 -4.11; Mo 2.26 -4.19 4.11; Si -2.26 2.60 5.41; Si 2.26 2.60 -5.41; Si -2.26 2.60 -5.41; Si 2.26 2.60 5.41; Si 4.53 1.45 -4.75; Si 4.53 1.44 4.75; Si 4.53 3.71 -3.55; Si 4.53 3.71 3.55; Si -2.26 0.32 6.71; Si 2.26 0.32 -6.71; Si -2.26 0.32 -6.71; Si 2.27 0.32 6.71; Mo 0.00 3.71 6.11; Mo 0.00 3.71 -6.11; Si -4.53 -3.08 4.76; Si -4.53 -3.08 -4.76; Si 0.00 1.46 7.40; Si 0.00 1.47 -7.40; Mo -4.53 -0.81 6.11; Mo -4.53 -0.81 -6.10; Si 0.00 -3.05 -7.41; Si 0.00 -3.05 7.41; Si -2.26 -4.20 6.71; Si 2.27 -4.19 -6.71; Si -2.27 -4.19 -6.71; Si 2.27 -4.20 6.71; Mo 4.53 3.71 -6.10; Mo 4.53 3.71 6.10; Mo -2.26 -1.93 8.02; Mo 2.26 -1.93 -8.02; Mo -2.26 -1.93 -8.02; Mo 2.26 -1.93 8.02; Si 0.00 -0.81 8.68; Si 0.00 -0.81 -8.68; Mo -2.26 2.59 8.02; Mo -2.26 2.59 -8.02; Mo 2.26 2.59 -8.02; Mo 2.27 2.59 8.02; Si 4.53 1.46 -7.40; Si 4.53 1.46 7.40; Si -4.53 -3.05 7.40; Si -4.53 -3.05 -7.40; Si 0.00 3.70 8.69; Si 0.00 3.70 -8.69; Si -2.26 0.34 9.36; Si -2.26 0.34 -9.36; Si 2.26 0.34 9.36; Si 2.26 0.34 -9.36; Si -4.53 -0.81 8.69; Si -4.53 -0.81 -8.69; Mo 0.00 1.46 10.01; Mo 0.00 1.46 -10.02; Mo 0.00 -3.06 10.02; Mo 0.00 -3.06 -10.02; Si 4.53 3.71 -8.69; Si 4.53 3.70 8.69; Si -2.26 -4.18 9.36; Si -2.26 -4.18 -9.36; Si 2.26 -4.18 -9.36; Si 2.27 -4.18 9.36; Si -2.26 -1.92 10.55; Si -2.26 -1.92 -10.55; Si 2.26 -1.92 -10.55; Si 2.26 -1.92 10.55; Mo 4.53 1.46 -10.02; Mo 4.53 1.46 10.02; Si -2.26 2.59 10.55; Si -2.26 2.59 -10.55; Si 2.27 2.59 10.55; Si 2.26 2.59 -10.55; Si 0.00 -0.80 11.35; Si 0.00 -0.80 -11.35; Mo -4.53 -3.06 10.02; Mo -4.53 -3.06 -10.02; Si 0.00 3.71 11.36; Si 0.00 3.71 -11.36; Mo -2.26 0.33 11.90; Mo -2.26 0.33 -11.90; Mo 2.26 0.33 11.90; Mo 2.26 0.33 -11.90; Si -4.53 -0.80 11.36; Si -4.53 -0.80 -11.36; Si 4.53 3.71 11.35; Si 4.53 3.71 -11.35; Mo -2.26 -4.19 11.90; Mo -2.26 -4.19 -11.90; Mo 2.27 -4.19 11.90; Mo 2.27 -4.19 -11.90; Si 0.00 1.37 12.76; Si 0.00 1.37 -12.76; Si 0.00 -3.14 12.76; Si 0.00 -3.14 -12.76; Si -2.26 -1.86 12.97; Si -2.26 -1.86 -12.97; Si 2.27 -1.86 12.97; Si 2.27 -1.86 -12.97; Si -2.26 2.65 12.97; Si -2.26 2.65 -12.97; Si 2.27 2.65 12.97; Si 2.27 2.65 -12.97; Si 4.53 1.37 12.76; Si 4.53 1.37 -12.76; Si -4.53 -3.14 12.76; Si -4.53 -3.14 -12.76; Mo 0.00 -0.84 14.10; Mo 0.00 3.67 14.10; Mo -4.53 -0.84 14.10; Mo 4.53 3.67 14.10"}, "run_times": ["relaxations with the learned potential PET-MAD, which propose the guest's sites, 3 runs (81 to 168 atoms): 43 to 159 s each on 16 vCPUs (AMD EPYC, Intel Xeon).", "r²SCAN relaxation, 15 runs (81 to 168 atoms): 65 to 3,517 s each on 8 vCPUs (AMD EPYC, Intel Xeon).", "r²SCAN single point, with a search for lower electronic states, in the DFT code, 2 runs (81 atoms): 280 to 302 s each on 8 vCPUs (AMD EPYC).", "PBEsol stresses of the perfect crystal, for its lattice, in the DFT code (3 atoms): 20 s on 16 vCPUs (AMD EPYC).", "PBEsol single point, with a search for lower electronic states, in the DFT code, 2 runs (81 atoms): 132 s each on 8 vCPUs (AMD EPYC).", "RPBE stresses of the perfect crystal, for its lattice, in the DFT code (3 atoms): 19 s on 16 vCPUs (AMD EPYC).", "RPBE single point, with a search for lower electronic states, in the DFT code, 2 runs (81 atoms): 111 to 123 s each on 8 vCPUs (AMD EPYC).", "r²SCAN single point, with a search for lower electronic states, in the DFT code, 5 runs (168 atoms): 40 to 49 s each on one H200.", "PBEsol single point, with a search for lower electronic states, in the DFT code, 2 runs (168 atoms): 26 to 29 s each on one H100.", "PBEsol single point, with a search for lower electronic states, in the DFT code, 2 runs (168 atoms): 30 to 33 s each on one H200.", "RPBE single point, with a search for lower electronic states, in the DFT code, 2 runs (168 atoms): 20 to 24 s each on one H200.", "RPBE single point, with a search for lower electronic states, in the DFT code, 2 runs (168 atoms): 23 to 34 s each on one H100.", "r²SCAN single point, with a search for lower electronic states, in the DFT code, 2 runs (168 atoms): 58 to 78 s each on one H100."]}